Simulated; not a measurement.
{"material": "amorphous SiO₂/largely crystalline HfO₂ with an oxide layer of Be", "family": "dipole layers between amorphous silica and largely crystalline hafnia", "design": {"dopant": "Be", "codopant": null, "share": 50}, "added_cations_1e14_per_cm2": {"Be": 7.26}, "method": "Learned potentials made this structure. NEP89 quenched the two films, and PET-MAD relaxed them, and then, with every mass set to 25 u, melted the middle of the stack at 5000 K, held it at 3200 K for 4.5 ps, cooled it to 1400 K in 9 ps and then to 100 K, and relaxed it. r²SCAN at 500 eV (PAW, Γ point, dipole correction) then relaxed it for up to 12 steps, towards 0.12 eV/Å. Atoms tagged 0 stayed where the potentials put them, and those tagged 2 moved as one body. The undoped stacks' and crystalline oxides' values were calculated beforehand in the DFT code, with the same PAW files. A threshold shift is the vacuum step of a blank, which is the same stack with a layer of HfO₂, less this stack's.", "check_against_measurements": "This method missed its check: for six elements, differences between mean shifts were 0.32 V off, where 0.25 was allowed and predicting no change gives 0.44. That supports a large change's direction, and not its size. The other quantities are unchecked. No measured shift was compared for Be.", "limits": "There is no silicon channel, gate metal or fixed charge, and the layer was put at the interface by hand. The potentials have no explicit long-range electrostatics. PET-MAD's energies favour large dipoles more than r²SCAN's do, so it probably exaggerates differences between layers. The slab's free faces can set its gap. The melt's height is fixed by an assumed volume for each oxide, which the added thickness mostly repeats.", "note": "This is one small glass. Its step scatters from glass to glass by 0.6 to 1.2 V, depending on the layer, so only the mean of many is a prediction. A state's shares are as the DFT code divides it among the atoms, and another division would give other shares.", "zero_of_the_shifts": "The blank only adds HfO₂ to HfO₂, which should shift nothing, yet its vacuum step lies 0.26 ± 0.05 V from that of the stack with no layer, for an unknown cause. So the zero of these shifts is unsure by about that much, and those from the blank were mostly more negative than the measured ones.", "threshold_shift_of_all_cells_V": {"mean": 0.151, "standard_error": 0.078, "cells": 127, "mean_from_the_stack_with_no_layer": 0.411}, "r2SCAN": {"vacuum_step_hafnia_less_silica_eV": -1.195, "slab_gap_eV": 4.433, "highest_filled_state_shares": {"Si": 0.0, "O": 0.95, "Hf": 0.05, "Be": 0.0}, "lowest_empty_state_shares": {"Si": 0.0, "O": 0.37, "Hf": 0.62, "Be": 0.01}, "threshold_shift_V": -0.313, "largest_force_left_eV_per_angstrom": 0.106, "dopants": {"Be": {"effective_coordination_number": 3.5, "oxygen_bond_angstrom": 1.597, "share_of_its_oxygens_on_Si": 0.54, "share_of_its_oxygens_on_Hf": 0.77}}, "Si_O_Si_bridges": 39, "oxygens_on_one_Si": 18, "O_O_bonds": 0}, "structure_from_the_learned_potentials": {"cell_angstrom": [10.5, 10.5, 28.0], "elements": "Si O O O O O O Si O Si O O Si O Si Si O O O O O O O Si O Si Si Si O Si O O Si O Si O O O Si Si O O O O O O Si Si O O O O O O Si Si O O O O O Si Si O O O O Si O Si O Si O Hf Hf O Hf Hf Hf O O Hf Hf O O Hf Hf O Hf O O O O O O O Hf O Hf Hf O O O Hf O O O O O O Hf O O Hf O O O Hf O O O Hf O O O Hf O Hf O O O O O O O Hf Hf O Hf Hf O O O O O Be O Be O O Be Be O Be Be O O Be O Be", "tags": "0001010101010001011001101010100111000001011010011110001100101100101111101222212122212212112121222111122122112211111112222221122111212121122121111111111111111111", "positions_angstrom": [[4.192, 7.309, 6.516], [10.113, 2.678, 7.192], [5.676, 0.878, 5.394], [3.244, 4.784, 16.423], [7.445, 2.252, 6.899], [3.528, 7.192, 12.66], [2.158, 2.069, 6.67], [3.166, 7.641, 14.164], [2.629, 6.923, 6.288], [2.726, 3.339, 12.125], [1.363, 6.406, 8.616], [2.215, 7.834, 10.589], [7.486, 5.762, 8.85], [6.693, 7.176, 8.737], [5.198, 10.013, 6.213], [8.465, 1.077, 10.636], [8.448, 8.192, 6.649], [7.521, 5.143, 10.338], [7.799, 6.616, 12.484], [10.499, 6.681, 6.249], [5.989, 3.708, 5.526], [3.606, 3.136, 10.746], [0.533, 9.078, 8.834], [3.377, 1.341, 7.466], [0.025, 0.524, 13.366], [1.363, 6.176, 6.989], [10.107, 9.881, 14.359], [5.959, 2.256, 6.276], [6.31, 9.95, 16.684], [1.162, 3.162, 7.352], [6.44, 9.789, 7.234], [6.678, 9.363, 12.836], [0.985, 7.652, 9.584], [9.579, 10.368, 10.867], [8.837, 1.728, 7.496], [5.156, 6.067, 6.156], [8.263, 9.516, 9.052], [6.666, 4.734, 7.896], [5.213, 7.354, 9.354], [0.369, 4.714, 12.647], [4.788, 8.552, 5.61], [10.442, 5.591, 13.972], [4.421, 6.188, 10.244], [4.737, 2.256, 7.376], [6.903, 0.701, 10.94], [1.644, 3.34, 8.908], [6.424, 5.077, 6.302], [6.143, 0.327, 12.357], [0.176, 3.24, 13.359], [4.514, 4.689, 18.954], [1.872, 4.752, 12.068], [8.926, 6.031, 8.167], [8.643, 1.626, 9.104], [3.774, 10.405, 6.882], [4.273, 6.037, 16.288], [8.187, 5.188, 11.834], [4.245, 7.67, 8.113], [7.83, 5.786, 5.801], [4.853, 8.475, 10.523], [1.404, 4.589, 6.665], [9.542, 9.28, 17.32], [9.677, 9.179, 9.794], [8.938, 6.659, 6.656], [8.978, 0.225, 6.884], [1.598, 2.154, 11.435], [2.813, 1.052, 8.963], [10.024, 7.685, 10.414], [2.409, 2.326, 9.94], [8.95, 2.053, 11.852], [3.692, 7.42, 11.102], [5.47, 2.113, 15.879], [8.029, 9.513, 7.442], [2.985, 0.968, 14.804], [9.66, 1.539, 22.18], [4.412, 9.373, 21.079], [0.914, 7.934, 22.603], [6.161, 1.538, 22.18], [2.531, 0.667, 18.408], [9.66, 6.789, 22.178], [2.383, 2.361, 17.103], [2.662, 8.256, 20.786], [7.91, 9.376, 21.082], [2.662, 6.785, 22.176], [9.945, 8.291, 13.826], [0.908, 5.493, 22.545], [0.911, 4.122, 21.077], [0.911, 8.445, 17.198], [7.906, 5.495, 22.552], [9.468, 0.385, 18.515], [3.384, 3.262, 13.572], [7.912, 2.688, 22.606], [1.065, 6.693, 18.352], [6.162, 3.008, 20.79], [8.514, 9.984, 14.914], [7.913, 7.937, 22.606], [4.411, 7.934, 22.604], [7.91, 4.125, 21.08], [4.469, 9.44, 18.93], [6.456, 5.551, 18.564], [5.966, 0.419, 18.476], [7.724, 9.637, 19.007], [2.662, 3.006, 20.785], [4.409, 2.684, 22.604], [9.511, 3.983, 15.041], [7.906, 0.246, 22.554], [9.649, 0.286, 20.595], [7.871, 1.323, 17.588], [3.66, 7.003, 17.519], [0.914, 2.684, 22.604], [2.657, 0.281, 20.594], [2.629, 5.351, 18.495], [6.01, 7.536, 18.092], [0.026, 3.836, 16.703], [3.622, 2.686, 15.531], [8.536, 2.325, 14.793], [10.214, 6.917, 16.302], [7.82, 4.094, 12.987], [0.912, 9.372, 21.078], [9.66, 8.26, 20.791], [6.157, 0.285, 20.594], [0.908, 0.243, 22.547], [4.411, 4.123, 21.077], [2.658, 5.531, 20.593], [5.78, 5.417, 16.52], [8.287, 5.043, 16.155], [6.162, 6.786, 22.179], [6.155, 5.534, 20.592], [7.666, 8.421, 17.223], [0.538, 1.581, 18.38], [2.601, 9.764, 16.975], [4.412, 0.243, 22.55], [4.555, 0.398, 12.49], [6.162, 8.259, 20.791], [4.371, 1.492, 18.576], [9.649, 5.535, 20.593], [9.797, 5.515, 17.9], [7.152, 1.09, 15.547], [9.661, 3.01, 20.791], [2.662, 1.536, 22.177], [7.899, 8.134, 13.678], [4.411, 5.492, 22.549], [9.793, 5.043, 11.505], [7.977, 4.346, 18.918], [1.031, 4.17, 18.87], [6.777, 1.407, 13.434], [10.426, 1.824, 12.577], [1.811, 7.216, 14.894], [4.617, 8.124, 18.154], [3.241, 9.241, 14.279], [0.772, 9.758, 15.479], [7.097, 5.888, 15.799], [7.93, 2.504, 13.101], [8.266, 6.772, 18.257], [3.667, 0.113, 13.664], [0.263, 6.967, 14.757], [0.93, 9.594, 18.945], [4.391, 6.904, 14.961], [2.366, 10.13, 15.416], [7.272, 7.383, 15.425], [0.964, 2.941, 17.684]]}, "structure_after_r2SCAN": {"cell_angstrom": [10.5, 10.5, 28.0], "elements": "Si O O O O O O Si O Si O O Si O Si Si O O O O O O O Si O Si Si Si O Si O O Si O Si O O O Si Si O O O O O O Si Si O O O O O O Si Si O O O O O Si Si O O O O Si O Si O Si O Hf Hf O Hf Hf Hf O O Hf Hf O O Hf Hf O Hf O O O O O O O Hf O Hf Hf O O O Hf O O O O O O Hf O O Hf O O O Hf O O O Hf O O O Hf O Hf O O O O O O O Hf Hf O Hf Hf O O O O O Be O Be O O Be Be O Be Be O O Be O Be", "tags": "0001010101010001011001101010100111000001011010011110001100101100101111101222212122212212112121222111122122112211111112222221122111212121122121111111111111111111", "positions_angstrom": [[4.192, 7.309, 6.516], [10.113, 2.678, 7.192], [5.676, 0.878, 5.394], [3.677, 5.027, 16.091], [7.445, 2.252, 6.899], [3.496, 7.257, 12.642], [2.158, 2.069, 6.67], [3.414, 7.925, 14.097], [2.629, 6.923, 6.288], [3.03, 3.533, 11.962], [1.363, 6.406, 8.616], [2.221, 7.873, 10.551], [7.486, 5.762, 8.85], [6.693, 7.176, 8.737], [5.198, 10.013, 6.213], [8.643, 1.178, 10.648], [8.448, 8.192, 6.649], [7.646, 5.184, 10.348], [8.098, 6.832, 12.344], [10.499, 6.681, 6.249], [5.989, 3.708, 5.526], [3.788, 3.213, 10.536], [0.541, 9.098, 8.776], [3.377, 1.341, 7.466], [0.495, 0.692, 13.091], [1.363, 6.176, 6.989], [10.551, 10.092, 14.114], [5.959, 2.256, 6.276], [6.913, 10.044, 16.452], [1.162, 3.162, 7.352], [6.44, 9.789, 7.234], [6.835, 9.579, 12.874], [0.995, 7.681, 9.548], [9.648, 10.379, 10.855], [8.837, 1.728, 7.496], [5.156, 6.067, 6.156], [8.263, 9.516, 9.052], [6.666, 4.734, 7.896], [5.213, 7.354, 9.354], [0.68, 4.935, 12.505], [4.788, 8.552, 5.61], [10.851, 5.823, 13.85], [4.422, 6.197, 10.251], [4.737, 2.256, 7.376], [7.09, 0.845, 10.921], [1.644, 3.34, 8.908], [6.424, 5.077, 6.302], [6.368, 0.548, 12.34], [0.496, 3.463, 13.211], [5.044, 4.8, 18.659], [2.155, 4.925, 11.849], [8.926, 6.031, 8.167], [8.643, 1.626, 9.104], [3.774, 10.405, 6.882], [4.715, 6.276, 16.024], [8.461, 5.369, 11.762], [4.245, 7.67, 8.113], [7.83, 5.786, 5.801], [4.856, 8.489, 10.507], [1.404, 4.589, 6.665], [10.062, 9.558, 17.079], [9.697, 9.208, 9.754], [8.938, 6.659, 6.656], [8.978, 0.225, 6.884], [1.821, 2.303, 11.418], [2.813, 1.052, 8.963], [10.041, 7.724, 10.378], [2.521, 2.381, 9.89], [9.254, 2.202, 11.755], [3.684, 7.445, 11.079], [5.879, 2.243, 15.734], [8.029, 9.513, 7.442], [3.295, 1.264, 14.63], [10.207, 1.663, 21.906], [4.959, 9.496, 20.805], [1.46, 8.057, 22.33], [6.708, 1.661, 21.907], [3.026, 0.839, 18.179], [10.207, 6.912, 21.905], [2.932, 2.674, 16.968], [3.209, 8.38, 20.513], [8.456, 9.499, 20.809], [3.208, 6.909, 21.902], [10.375, 8.481, 13.643], [1.454, 5.617, 22.272], [1.458, 4.246, 20.804], [1.398, 8.618, 16.944], [8.453, 5.619, 22.279], [9.934, 0.608, 18.27], [3.778, 3.522, 13.358], [8.459, 2.811, 22.332], [1.572, 6.805, 18.026], [6.708, 3.132, 20.517], [8.949, 10.208, 14.598], [8.459, 8.061, 22.333], [4.957, 8.058, 22.331], [8.456, 4.249, 20.807], [5.034, 9.524, 18.669], [6.97, 5.644, 18.254], [6.479, 0.52, 18.231], [8.262, 9.76, 18.748], [3.208, 3.129, 20.512], [4.956, 2.808, 22.331], [9.88, 4.188, 14.91], [8.453, 0.37, 22.281], [10.196, 0.41, 20.322], [8.316, 1.523, 17.405], [4.164, 7.143, 17.342], [1.46, 2.808, 22.33], [3.203, 0.405, 20.32], [3.138, 5.447, 18.207], [6.561, 7.618, 17.772], [0.48, 4.041, 16.51], [4.083, 2.928, 15.331], [8.967, 2.494, 14.651], [10.41, 7.234, 16.165], [8.186, 4.303, 12.966], [1.458, 9.496, 20.804], [10.206, 8.384, 20.517], [6.703, 0.409, 20.321], [1.454, 0.367, 22.274], [4.958, 4.247, 20.804], [3.204, 5.655, 20.32], [6.187, 5.588, 16.166], [8.652, 5.232, 16.053], [6.708, 6.91, 21.906], [6.702, 5.658, 20.319], [8.324, 8.471, 17.006], [1.043, 1.743, 18.09], [3.088, 9.984, 16.709], [4.958, 0.367, 22.277], [4.794, 0.732, 12.35], [6.709, 8.382, 20.518], [4.877, 1.585, 18.374], [10.195, 5.659, 20.32], [10.261, 5.659, 17.815], [7.577, 1.231, 15.376], [10.207, 3.134, 20.517], [3.208, 1.66, 21.904], [8.268, 8.404, 13.479], [4.957, 5.616, 22.276], [10.059, 5.23, 11.392], [8.527, 4.466, 18.664], [1.508, 4.32, 18.66], [7.097, 1.637, 13.342], [10.845, 2.037, 12.391], [2.126, 7.547, 15.002], [5.185, 8.225, 17.896], [3.467, 9.516, 14.008], [1.157, 10.056, 15.289], [7.514, 6.059, 15.5], [8.309, 2.692, 13.041], [8.777, 6.934, 18.237], [3.88, 0.407, 13.466], [0.552, 7.228, 14.641], [1.495, 9.735, 18.7], [4.747, 7.292, 14.796], [2.711, 10.421, 15.224], [7.742, 7.548, 15.168], [1.453, 3.134, 17.46]]}, "run_times": ["melt and quench of 2 cells with the learned potential PET-MAD, 64 runs (160 atoms): 2,552 to 5,423 s each on 4 vCPUs (AMD EPYC, Intel Xeon).", "r²SCAN relaxation, 127 runs (160 atoms): 100 to 763 s each on 16 vCPUs (AMD EPYC, Intel Xeon).", "HSE06 single point, 4 runs (160 atoms): 381 to 795 s each on 16 vCPUs (AMD EPYC, Intel Xeon)."]}